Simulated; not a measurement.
{"formula": "Li4TaO5", "space_group": "I4/m", "property": "electric field gradients and quadrupole couplings", "method": {"name": "r²SCAN", "program": "dft", "known_error": "In our tests on 74 crystals, none a known magnet or with a U, 83 quadrupole couplings lay typically 10% from the measured ones, but small ones can be far off, and in four salts with nearly degenerate d orbitals Fe's Mössbauer splittings were mostly 1.6 to 3 times too large."}, "notes": ["The gradients are for atoms at rest. Vzz is the tensor's principal value of largest size. A coupling is the size of eQVzz/h, for the isotope's tabulated quadrupole moment Q (Stone, IAEA, INDC(NDS)-0833, 2021). A site's number counts its element's sites in the structure's order.", "Spin–orbit coupling is left out, which can move the gradients at and beside Ta. In our tests it moved some heavy elements' by next to nothing, and Bi's in Bi₂Se₃ by over half.", "The gradients are those of the magnetic state, whose order, uneven filling of the orbitals or slight distortion can give a site a gradient or an asymmetry that the structure's symmetry forbids. Where it makes a site's atoms differ, the largest is given. An NQR line leaves out the hyperfine field of that order, which would split it.", "The remaining notes are on the crystal's structure and ground state.", "Without a U, r²SCAN can turn an insulating oxide or halide with moments into a metal.", "r²SCAN can give a metal moments that are too large, or that the real one lacks, and can choose the wrong order."], "caution": "Some of these results are doubtful; see the notes after them.", "values": {"sites": {"Li": {"Vzz_1e21_V_per_m2": -0.09, "asymmetry": 0.46, "Vzz_axis": "along c (towards a neighbouring O)", "isotope": "7Li", "quadrupole_coupling_size_MHz": 0.088, "highest_NQR_line_MHz": 0.046}, "Ta": {"Vzz_1e21_V_per_m2": 32.6, "asymmetry": 0.0, "isotope": "181Ta", "quadrupole_coupling_size_MHz": 2500, "highest_NQR_line_MHz": 536}, "O1": {"Vzz_1e21_V_per_m2": 2.94, "asymmetry": 0.0, "isotope": "17O", "quadrupole_coupling_size_MHz": 1.82, "highest_NQR_line_MHz": 0.546}, "O2": {"Vzz_1e21_V_per_m2": 6.18, "asymmetry": 0.03, "isotope": "17O", "quadrupole_coupling_size_MHz": 3.83, "highest_NQR_line_MHz": 1.15}}}, "structure": {"cell": {"a": 6.656, "c": 4.074}, "sites": [["Li", "8h", 0.1875, 0.4229, 0], ["Ta", "2a", 0, 0, 0], ["O", "2b", 0, 0, 0.5], ["O", "8h", 0.0838, 0.7176, 0]], "relaxed_in": "r²SCAN", "starting_structure": "a calculated one from the Alexandria database"}, "ground_state": {"method": "r²SCAN", "program": "dft", "energy_above_hull_meV_per_atom": 110, "magnetic_order": "ferromagnetic"}, "notes_on_the_results": {"notes": ["At Ta, O1 and O2, a coarser mesh of k-points may change the gradient by up to a quarter, or by 0.04 × 10²¹ V/m² where it is small."]}, "run_times": {"this_property": ["r²SCAN single point with electric field gradients, 2 runs (10 atoms, spin-polarised): 24 s (2,048 k-points) and 48 s (4,860 k-points) on 16 vCPUs (AMD EPYC)."]}}